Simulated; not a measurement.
{"formula": "YCoAl", "space_group": "P-62m", "property": "electric field gradients and quadrupole couplings", "method": {"name": "r²SCAN", "program": "dft", "known_error": "In our tests on 74 crystals, none a known magnet or with a U, 83 quadrupole couplings lay typically 10% from the measured ones, but small ones can be far off, and in four salts with nearly degenerate d orbitals Fe's Mössbauer splittings were mostly 1.6 to 3 times too large."}, "notes": ["The gradients are for atoms at rest. Vzz is the tensor's principal value of largest size. A coupling is the size of eQVzz/h, for the isotope's tabulated quadrupole moment Q (Stone, IAEA, INDC(NDS)-0833, 2021). A site's number counts its element's sites in the structure's order.", "The remaining notes are on the crystal's structure and ground state.", "r²SCAN puts the magnetic metals Cr, Fe and Co too low in energy beside many of their compounds, so one that has been made can seem unstable, most of all where that element is among its competing phases.", "r²SCAN can give a metal moments that are too large, or that the real one lacks, and can choose the wrong order."], "caution": "Some of these results are doubtful; see the notes after them.", "values": {"sites": {"Y": {"Vzz_1e21_V_per_m2": 2.71, "asymmetry": 0.58}, "Co1": {"Vzz_1e21_V_per_m2": -1.15, "asymmetry": 0.14, "isotope": "59Co", "quadrupole_coupling_size_MHz": 11.7, "highest_NQR_line_MHz": 2.51}, "Co2": {"Vzz_1e21_V_per_m2": 5.76, "asymmetry": 0.13, "isotope": "59Co", "quadrupole_coupling_size_MHz": 58.5, "highest_NQR_line_MHz": 12.5}, "Al": {"Vzz_1e21_V_per_m2": 0.94, "asymmetry": 0.05, "Vzz_axis": "at right angles to c", "isotope": "27Al", "quadrupole_coupling_size_MHz": 3.33, "highest_NQR_line_MHz": 0.997}}}, "structure": {"cell": {"a": 6.982, "c": 3.864}, "sites": [["Y", "3f", 0.4136, 0, 0], ["Co", "1a", 0, 0, 0], ["Co", "2d", "1/3", "2/3", 0.5], ["Al", "3g", 0.7678, 0, 0.5]], "relaxed_in": "r²SCAN", "starting_structure": "a calculated one from the Alexandria database"}, "ground_state": {"method": "r²SCAN", "program": "dft", "energy_above_hull_meV_per_atom": 53, "magnetic_order": "antiferromagnetic"}, "notes_on_the_results": {"notes": ["Among the atoms of Al, Vzz lies along 3 different directions.", "By Löwdin's projections, Al's p orbital along the axis of Vzz holds 0.80 electrons, and the two across it 0.82 each on average. These counts move charge from anions to cations, so they compare only between sites with like neighbours, and to about 0.03 electron. In our tests an imbalance of under 0.2 electron followed the gradient poorly.", "At Y, Co1 and Co2, a coarser mesh of k-points may change the gradient by up to a quarter, or by 0.04 × 10²¹ V/m² where it is small.", "The gradients are those of the magnetic state, whose order, uneven filling of the orbitals or slight distortion can give a site a gradient or an asymmetry that the structure's symmetry forbids. Where it makes a site's atoms differ, the largest is given. Vzz runs from +0.65 to +0.94 at Al and from −1.83 to +2.71 at Y. An NQR line leaves out the hyperfine field of that order, which would split it.", "The remaining notes are on the crystal's structure and ground state.", "Another structure of this formula, one built by analogy with a form of YCoGa, in space group Pnma, lies 48 meV per atom below the crystal.", "In its magnetic order, a distortion strains the crystal by up to 0.7% and shifts atoms by up to 0.02 Å, which is averaged out in the structure that is given."]}, "run_times": {"this_property": ["r²SCAN single point with electric field gradients, 4 runs (18 atoms, spin-polarised): from 1.8 min to 8.7 min (both of those: 270 k-points) on 16 vCPUs, summing to 21 min.", "r²SCAN single point, 2 runs (18 atoms, 384 k-points, spin-polarised): 1.8 to 2.8 min each on 16 vCPUs (AMD EPYC).", "Together these used 6.7 vCPU-hours."]}}